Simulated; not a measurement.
{"material": "amorphous LaPO₄ on Ge", "family": "amorphous insulators on silicon, germanium and other cubic channels", "design": {"channel": "Ge", "host": "La", "guest": "P", "share": 0.5, "nitrogen": 0}, "what": "one periodic stack of amorphous LaPO₄ and Ge(001), with two interfaces", "formula": "La21Ge88O100P21", "method": "A stack is periodic, with two abrupt interfaces on Ge(001), and has no native oxide, interlayer, hydrogen or fixed charge. The insulator has just enough extra anions to take the electrons of the faces' cut bonds. The insulator was melted and quenched between the faces by the learned potential PET-MAD, with every mass set to 25 u, under restraints that keep the channel whole, its back bonds free of anions, the anions apart and the film unpolarised. Then r²SCAN relaxed it for up to about eight steps at one k-point, with the channel's inner planes held, and lined up the two sides by the potentials at their atoms. The insulator's edges are medians over 6 cells of the glass alone, which PET-MAD quenched and r²SCAN relaxed. They are from PBE0 with 1/ε∞ of exact exchange, in one snapshot of PET-MAD's zero-point and 300 K vibrations. The channel's edges are HSE06's at r²SCAN's lattice, with the valence edge raised as spin–orbit coupling raises r²SCAN's. The code is our DFT code, but for the channel's lattice and spin–orbit shift and the glass's ε∞, which are VASP's.", "check_against_measurements": {"summary": "This method failed its check, against internal photoemission from one group on 12 channels and photoemission from seven groups on silicon. Between channels, a change in the insulator's conduction edge over the channel's valence edge was 0.68 eV off (root mean square), where 0.5 was allowed and predicting no change gives 0.70. A change of insulator was 0.69 eV off for electrons, against 0.64, and 0.87 for holes, against 0.92. Without silica, both were about twice as far off as predicting no change. Against internal photoemission, the conduction edges of insulators other than silica lay 0.5 eV too low on silicon, on average, and 0.5 eV too high on germanium. Barriers for holes were 0.7 eV too high on average, and Al₂O₃'s and HfO₂'s on silicon 0.9 to 2.3 eV too high. Nine of the alloy channels weren't compared, SiGe among them. The channel's gap, which the barrier for electrons subtracts, is unchecked, as are the density, the permittivity and the bonds.", "properties": {}}, "caveats": ["The potential feels no long-range field, and it sets where the ions near the interface end up, and so the interface's dipole. Melting eight pairs again in r²SCAN moved their mean barriers by up to 0.7 eV, and the standard errors leave that out.", "A stack has a gap if r²SCAN gives it over 0.3 eV at its one k-point. The others are averaged in, and the mean is unsound if they are the majority.", "By our own rule, a cell is partly crystallised if its cations' strongest Bragg peak is over half a perfect crystal's. Glassy ones have 0.15 to 0.4 of it, and some lie between.", "The hybrid's gaps of these glasses can miss those of real films by about 2 eV either way. Silica's is 9.9 eV against a measured 8.9 (Afanas'ev and Stesmans, 2000)."], "against_photoemission": "This very pair wasn't compared. In the check's Hf₂La₂O₇ on Ge, the insulator's conduction edge over the channel's valence edge is 0.71 eV above one group's measured value, and the barrier for holes is 0.65 eV below what follows from that group's gap of the insulator. This design may miss by another amount.", "this_stack": {"electron_barrier_ev": 4.309, "hole_barrier_ev": 2.571, "r2scan_gap_at_one_k_point_ev": 0.459}, "mean_of_all_stacks": {"electron_barrier_ev": 3.884, "hole_barrier_ev": 2.993, "percent_with_a_gap": 90.0}, "partly_crystallised": false, "strongest_bragg_peak_of_the_cations": 0.18, "mean_atom_of_the_channel_faces": {"bonds_to_insulator_anions": 1.938, "bonds_to_insulator_cations": 0.0, "bonds_along_the_face": 0.0, "share_with_under_four_bonds": 0.062}, "largest_force_left_ev_angstrom": 0.06, "quench_ps": 13.8, "structure_from_learned_potential": {"lattice_angstrom": [[11.361, 0.0, 0.0], [0.0, 11.361, 0.0], [0.0, 0.0, 33.476]], "sites_fractional": [["Ge", 0.9677, 0.9865, 0.4278], ["Ge", 0.2773, 0.2743, 0.4216], ["Ge", 0.0124, 0.504, 0.4253], ["Ge", 0.2006, 0.7339, 0.4325], ["Ge", 0.5187, 0.0062, 0.4405], ["Ge", 0.7242, 0.2314, 0.4252], ["Ge", 0.4922, 0.4872, 0.423], ["Ge", 0.7723, 0.746, 0.4269], ["Ge", 0.1259, 0.3716, 0.3804], ["Ge", 0.3925, 0.1177, 0.3867], ["Ge", 0.1202, 0.8808, 0.3843], ["Ge", 0.3713, 0.6386, 0.3881], ["Ge", 0.6167, 0.368, 0.3798], ["Ge", 0.8664, 0.1253, 0.3824], ["Ge", 0.6225, 0.8753, 0.3889], ["Ge", 0.8781, 0.6165, 0.3809], ["Ge", 0.9978, 0.2472, 0.3403], ["Ge", 0.2543, 0.0031, 0.3428], ["Ge", 0.9996, 0.751, 0.3399], ["Ge", 0.2517, 0.5065, 0.3415], ["Ge", 0.4954, 0.2436, 0.3384], ["Ge", 0.7458, 0.9938, 0.3411], ["Ge", 0.5014, 0.753, 0.3429], ["Ge", 0.7489, 0.4951, 0.3401], ["Ge", 0.125, 0.125, 0.297], ["Ge", 0.375, 0.375, 0.297], ["Ge", 0.125, 0.625, 0.297], ["Ge", 0.375, 0.875, 0.297], ["Ge", 0.625, 0.125, 0.297], ["Ge", 0.875, 0.375, 0.297], ["Ge", 0.625, 0.625, 0.297], ["Ge", 0.875, 0.875, 0.297], ["Ge", 0.0, 0.0, 0.2545], ["Ge", 0.25, 0.25, 0.2545], ["Ge", 0.0, 0.5, 0.2545], ["Ge", 0.25, 0.75, 0.2545], ["Ge", 0.5, 0.0, 0.2545], ["Ge", 0.75, 0.25, 0.2545], ["Ge", 0.5, 0.5, 0.2545], ["Ge", 0.75, 0.75, 0.2545], ["Ge", 0.125, 0.375, 0.2121], ["Ge", 0.375, 0.125, 0.2121], ["Ge", 0.125, 0.875, 0.2121], ["Ge", 0.375, 0.625, 0.2121], ["Ge", 0.625, 0.375, 0.2121], ["Ge", 0.875, 0.125, 0.2121], ["Ge", 0.625, 0.875, 0.2121], ["Ge", 0.875, 0.625, 0.2121], ["Ge", 0.0, 0.25, 0.1697], ["Ge", 0.25, 0.0, 0.1697], ["Ge", 0.0, 0.75, 0.1697], ["Ge", 0.25, 0.5, 0.1697], ["Ge", 0.5, 0.25, 0.1697], ["Ge", 0.75, 0.0, 0.1697], ["Ge", 0.5, 0.75, 0.1697], ["Ge", 0.75, 0.5, 0.1697], ["Ge", 0.125, 0.125, 0.1273], ["Ge", 0.375, 0.375, 0.1273], ["Ge", 0.125, 0.625, 0.1273], ["Ge", 0.375, 0.875, 0.1273], ["Ge", 0.625, 0.125, 0.1273], ["Ge", 0.875, 0.375, 0.1273], ["Ge", 0.625, 0.625, 0.1273], ["Ge", 0.875, 0.875, 0.1273], ["Ge", 0.9969, 0.0056, 0.0837], ["Ge", 0.254, 0.2445, 0.0845], ["Ge", 0.0001, 0.5005, 0.0848], ["Ge", 0.2493, 0.7523, 0.083], ["Ge", 0.5024, 0.9996, 0.0849], ["Ge", 0.7536, 0.2483, 0.0832], ["Ge", 0.4994, 0.5026, 0.0838], ["Ge", 0.7539, 0.7488, 0.0824], ["Ge", 0.1186, 0.3626, 0.0454], ["Ge", 0.3859, 0.1276, 0.0409], ["Ge", 0.1278, 0.8897, 0.0421], ["Ge", 0.3793, 0.6298, 0.0402], ["Ge", 0.6393, 0.3895, 0.0429], ["Ge", 0.871, 0.1191, 0.0376], ["Ge", 0.6254, 0.8765, 0.0416], ["Ge", 0.8898, 0.6324, 0.0397], ["Ge", 0.9882, 0.2595, 0.9969], ["Ge", 0.2823, 0.9807, 0.9998], ["Ge", 0.0011, 0.7791, 0.9977], ["Ge", 0.2443, 0.4887, 0.0067], ["Ge", 0.5326, 0.2469, 0.0034], ["Ge", 0.7208, 0.013, 0.9942], ["Ge", 0.4953, 0.7673, 0.9973], ["Ge", 0.7837, 0.4913, 0.9975], ["O", 0.5375, 0.5079, 0.7279], ["O", 0.8674, 0.1641, 0.6816], ["O", 0.4065, 0.3934, 0.5246], ["O", 0.0352, 0.2103, 0.9494], ["O", 0.9551, 0.4826, 0.4729], ["O", 0.3394, 0.3629, 0.909], ["O", 0.3451, 0.3816, 0.9847], ["O", 0.2539, 0.7721, 0.7592], ["O", 0.2523, 0.4409, 0.8059], ["O", 0.0444, 0.719, 0.5648], ["O", 0.467, 0.4189, 0.8273], ["P", 0.1728, 0.6906, 0.577], ["P", 0.7039, 0.0775, 0.8164], ["O", 0.0441, 0.7522, 0.8321], ["O", 0.1458, 0.1182, 0.6781], ["P", 0.6842, 0.8807, 0.5583], ["O", 0.7165, 0.5569, 0.7947], ["P", 0.8164, 0.5084, 0.8207], ["O", 0.0385, 0.1177, 0.7453], ["O", 0.9443, 0.3927, 0.58], ["O", 0.8905, 0.379, 0.982], ["O", 0.0509, 0.4565, 0.665], ["O", 0.9398, 0.0124, 0.4799], ["O", 0.3504, 0.8739, 0.9026], ["O", 0.5965, 0.7249, 0.7277], ["P", 0.3484, 0.751, 0.7893], ["O", 0.4592, 0.5236, 0.9405], ["La", 0.392, 0.0838, 0.7908], ["O", 0.9331, 0.1731, 0.5662], ["O", 0.3706, 0.3969, 0.4397], ["O", 0.5998, 0.1648, 0.824], ["O", 0.7893, 0.6928, 0.4764], ["La", 0.4276, 0.6894, 0.8928], ["La", 0.8838, 0.3964, 0.9062], ["O", 0.514, 0.3056, 0.9509], ["O", 0.2273, 0.6065, 0.5473], ["O", 0.6105, 0.7307, 0.8665], ["O", 0.2135, 0.9993, 0.8174], ["O", 0.9383, 0.5125, 0.8001], ["O", 0.463, 0.3601, 0.5958], ["P", 0.1007, 0.0384, 0.8358], ["La", 0.1864, 0.2366, 0.8912], ["O", 0.121, 0.7239, 0.9652], ["O", 0.4131, 0.6747, 0.6946], ["O", 0.7388, 0.0313, 0.8581], ["O", 0.8813, 0.9139, 0.6648], ["O", 0.3171, 0.2478, 0.8338], ["O", 0.4003, 0.3014, 0.7704], ["O", 0.1773, 0.6519, 0.6203], ["P", 0.5757, 0.1253, 0.6962], ["O", 0.1018, 0.3019, 0.5383], ["P", 0.4131, 0.4008, 0.9437], ["La", 0.6459, 0.7649, 0.7989], ["O", 0.2007, 0.2575, 0.4654], ["O", 0.0608, 0.3875, 0.8725], ["O", 0.8193, 0.8778, 0.5531], ["La", 0.6111, 0.1418, 0.9049], ["O", 0.6612, 0.9766, 0.789], ["O", 0.7476, 0.5808, 0.5719], ["La", 0.3087, 0.2293, 0.6361], ["O", 0.785, 0.2817, 0.471], ["O", 0.7907, 0.3747, 0.827], ["P", 0.9433, 0.8358, 0.8346], ["P", 0.0187, 0.282, 0.573], ["O", 0.5602, 0.7423, 0.951], ["O", 0.64, 0.97, 0.5278], ["O", 0.6436, 0.0085, 0.6941], ["P", 0.1167, 0.6163, 0.9364], ["La", 0.1221, 0.5635, 0.8381], ["O", 0.9912, 0.9638, 0.8195], ["O", 0.8074, 0.1349, 0.7939], ["O", 0.3485, 0.8563, 0.6409], ["O", 0.7275, 0.9789, 0.9426], ["O", 0.9014, 0.8415, 0.4307], ["La", 0.2175, 0.4317, 0.5024], ["La", 0.9091, 0.5397, 0.6294], ["O", 0.4667, 0.1261, 0.6702], ["P", 0.8673, 0.7839, 0.6793], ["O", 0.2103, 0.6278, 0.9042], ["O", 0.2647, 0.0326, 0.9487], ["La", 0.7546, 0.4822, 0.4992], ["O", 0.9796, 0.7106, 0.6734], ["O", 0.4854, 0.0108, 0.9416], ["P", 0.7892, 0.2735, 0.6879], ["La", 0.7916, 0.1146, 0.5141], ["O", 0.5369, 0.5472, 0.5528], ["La", 0.1943, 0.7416, 0.6878], ["O", 0.0859, 0.3663, 0.7322], ["O", 0.8227, 0.5689, 0.8619], ["O", 0.1476, 0.7966, 0.4763], ["O", 0.6462, 0.9062, 0.6007], ["O", 0.8359, 0.7987, 0.7239], ["O", 0.6464, 0.1091, 0.449], ["La", 0.7519, 0.7282, 0.9162], ["P", 0.3571, 0.3583, 0.81], ["O", 0.4381, 0.6495, 0.7716], ["P", 0.3706, 0.997, 0.9183], ["O", 0.7533, 0.5398, 0.949], ["O", 0.9061, 0.8529, 0.966], ["O", 0.1502, 0.507, 0.9633], ["O", 0.8094, 0.3757, 0.6606], ["La", 0.5651, 0.821, 0.6591], ["O", 0.6224, 0.3484, 0.5404], ["O", 0.1347, 0.9004, 0.6311], ["O", 0.7909, 0.3066, 0.7325], ["O", 0.2471, 0.8166, 0.5743], ["O", 0.7698, 0.7207, 0.656], ["O", 0.0981, 0.027, 0.8816], ["P", 0.2574, 0.9072, 0.6115], ["La", 0.6052, 0.3599, 0.7744], ["P", 0.138, 0.0583, 0.72], ["O", 0.8983, 0.8507, 0.8775], ["O", 0.3619, 0.8497, 0.9913], ["O", 0.0924, 0.2422, 0.6099], ["O", 0.6573, 0.2296, 0.6782], ["O", 0.2598, 0.0675, 0.7387], ["O", 0.5971, 0.5163, 0.4593], ["O", 0.1861, 0.5544, 0.7137], ["La", 0.9107, 0.0376, 0.9167], ["O", 0.6278, 0.7508, 0.5475], ["La", 0.9619, 0.7947, 0.5052], ["O", 0.995, 0.5975, 0.9197], ["P", 0.6242, 0.633, 0.5748], ["O", 0.3698, 0.0915, 0.8857], ["O", 0.311, 0.6943, 0.8287], ["La", 0.9693, 0.2944, 0.7801], ["P", 0.1437, 0.4358, 0.6978], ["P", 0.5053, 0.399, 0.555], ["O", 0.2468, 0.365, 0.6793], ["O", 0.5546, 0.1597, 0.7396], ["P", 0.4956, 0.6335, 0.7274], ["O", 0.8452, 0.8166, 0.805], ["O", 0.7996, 0.211, 0.9108], ["O", 0.6425, 0.1501, 0.9849], ["O", 0.0688, 0.168, 0.8284], ["La", 0.9983, 0.0602, 0.6319], ["O", 0.0896, 0.9328, 0.7145], ["O", 0.1468, 0.5838, 0.4394], ["O", 0.2835, 0.0319, 0.5984], ["O", 0.5747, 0.6618, 0.6149], ["La", 0.8557, 0.996, 0.7365], ["O", 0.4328, 0.8553, 0.7966]]}, "structure_after_r2scan": {"lattice_angstrom": [[11.361, 0.0, 0.0], [0.0, 11.361, 0.0], [0.0, 0.0, 33.476]], "sites_fractional": [["Ge", 0.9615, 0.9891, 0.4269], ["Ge", 0.2778, 0.2729, 0.4219], ["Ge", 0.0103, 0.5052, 0.4253], ["Ge", 0.1973, 0.7346, 0.4309], ["Ge", 0.5162, 0.0097, 0.4445], ["Ge", 0.722, 0.2335, 0.4249], ["Ge", 0.4923, 0.4866, 0.4224], ["Ge", 0.7679, 0.747, 0.4263], ["Ge", 0.1239, 0.3726, 0.3794], ["Ge", 0.3919, 0.1124, 0.3852], ["Ge", 0.1169, 0.8831, 0.384], ["Ge", 0.3706, 0.6383, 0.3882], ["Ge", 0.6158, 0.3685, 0.3792], ["Ge", 0.8644, 0.1291, 0.3819], ["Ge", 0.6146, 0.8799, 0.3874], ["Ge", 0.8753, 0.6164, 0.3795], ["Ge", 0.9976, 0.2472, 0.3396], ["Ge", 0.252, 0.0019, 0.3418], ["Ge", 0.9993, 0.7512, 0.3401], ["Ge", 0.2525, 0.5063, 0.3417], ["Ge", 0.4944, 0.2423, 0.3385], ["Ge", 0.7451, 0.9938, 0.3414], ["Ge", 0.4996, 0.7516, 0.3422], ["Ge", 0.7473, 0.4936, 0.3393], ["Ge", 0.125, 0.125, 0.297], ["Ge", 0.375, 0.375, 0.297], ["Ge", 0.125, 0.625, 0.297], ["Ge", 0.375, 0.875, 0.297], ["Ge", 0.625, 0.125, 0.297], ["Ge", 0.875, 0.375, 0.297], ["Ge", 0.625, 0.625, 0.297], ["Ge", 0.875, 0.875, 0.297], ["Ge", 0.0, 0.0, 0.2545], ["Ge", 0.25, 0.25, 0.2545], ["Ge", 0.0, 0.5, 0.2545], ["Ge", 0.25, 0.75, 0.2545], ["Ge", 0.5, 0.0, 0.2545], ["Ge", 0.75, 0.25, 0.2545], ["Ge", 0.5, 0.5, 0.2545], ["Ge", 0.75, 0.75, 0.2545], ["Ge", 0.125, 0.375, 0.2121], ["Ge", 0.375, 0.125, 0.2121], ["Ge", 0.125, 0.875, 0.2121], ["Ge", 0.375, 0.625, 0.2121], ["Ge", 0.625, 0.375, 0.2121], ["Ge", 0.875, 0.125, 0.2121], ["Ge", 0.625, 0.875, 0.2121], ["Ge", 0.875, 0.625, 0.2121], ["Ge", 0.0, 0.25, 0.1697], ["Ge", 0.25, 0.0, 0.1697], ["Ge", 0.0, 0.75, 0.1697], ["Ge", 0.25, 0.5, 0.1697], ["Ge", 0.5, 0.25, 0.1697], ["Ge", 0.75, 0.0, 0.1697], ["Ge", 0.5, 0.75, 0.1697], ["Ge", 0.75, 0.5, 0.1697], ["Ge", 0.125, 0.125, 0.1273], ["Ge", 0.375, 0.375, 0.1273], ["Ge", 0.125, 0.625, 0.1273], ["Ge", 0.375, 0.875, 0.1273], ["Ge", 0.625, 0.125, 0.1273], ["Ge", 0.875, 0.375, 0.1273], ["Ge", 0.625, 0.625, 0.1273], ["Ge", 0.875, 0.875, 0.1273], ["Ge", 0.996, 0.0054, 0.0843], ["Ge", 0.2526, 0.2453, 0.085], ["Ge", 0.9988, 0.5007, 0.0851], ["Ge", 0.2506, 0.7507, 0.0841], ["Ge", 0.5012, 0.0003, 0.085], ["Ge", 0.7527, 0.2486, 0.0831], ["Ge", 0.499, 0.5018, 0.0842], ["Ge", 0.7538, 0.7485, 0.0831], ["Ge", 0.1159, 0.3622, 0.0457], ["Ge", 0.3821, 0.1274, 0.041], ["Ge", 0.1258, 0.8846, 0.0442], ["Ge", 0.3792, 0.6297, 0.0405], ["Ge", 0.6353, 0.3879, 0.0425], ["Ge", 0.8698, 0.1181, 0.0372], ["Ge", 0.6238, 0.8746, 0.0422], ["Ge", 0.8869, 0.631, 0.0394], ["Ge", 0.9845, 0.261, 0.9969], ["Ge", 0.2773, 0.9776, 0.0026], ["Ge", 0.9985, 0.7794, 0.9989], ["Ge", 0.2434, 0.4891, 0.0092], ["Ge", 0.5304, 0.2427, 0.004], ["Ge", 0.7181, 0.0097, 0.9952], ["Ge", 0.4914, 0.769, 0.9978], ["Ge", 0.7791, 0.4903, 0.9977], ["O", 0.5286, 0.5027, 0.7275], ["O", 0.8474, 0.1655, 0.6714], ["O", 0.4033, 0.398, 0.5221], ["O", 0.028, 0.2127, 0.9493], ["O", 0.956, 0.4838, 0.4728], ["O", 0.3263, 0.3591, 0.9132], ["O", 0.3455, 0.3822, 0.9881], ["O", 0.2498, 0.7709, 0.7601], ["O", 0.2568, 0.4372, 0.8134], ["O", 0.0285, 0.718, 0.5622], ["O", 0.4742, 0.4103, 0.8297], ["P", 0.1518, 0.6819, 0.5778], ["P", 0.6965, 0.0708, 0.8171], ["O", 0.0461, 0.751, 0.8372], ["O", 0.1357, 0.1142, 0.6766], ["P", 0.6754, 0.8839, 0.5575], ["O", 0.7121, 0.5535, 0.7938], ["P", 0.8104, 0.5048, 0.8204], ["O", 0.0124, 0.1134, 0.7399], ["O", 0.9371, 0.3967, 0.5807], ["O", 0.8836, 0.3769, 0.983], ["O", 0.0297, 0.447, 0.6721], ["O", 0.9325, 0.0144, 0.4786], ["O", 0.3454, 0.8711, 0.9066], ["O", 0.5868, 0.7195, 0.7262], ["P", 0.3454, 0.749, 0.7896], ["O", 0.4553, 0.5187, 0.9409], ["La", 0.38, 0.0811, 0.79], ["O", 0.9231, 0.1783, 0.5646], ["O", 0.3721, 0.3935, 0.4378], ["O", 0.5885, 0.1527, 0.8243], ["O", 0.789, 0.6939, 0.4752], ["La", 0.4196, 0.6865, 0.893], ["La", 0.8741, 0.3904, 0.9058], ["O", 0.5068, 0.2995, 0.9519], ["O", 0.2084, 0.5967, 0.5487], ["O", 0.6018, 0.7262, 0.866], ["O", 0.2093, 0.9833, 0.8199], ["O", 0.9332, 0.5099, 0.8006], ["O", 0.46, 0.3636, 0.5934], ["P", 0.0963, 0.0295, 0.836], ["La", 0.1802, 0.2341, 0.8894], ["O", 0.1128, 0.7252, 0.9646], ["O", 0.402, 0.6682, 0.6944], ["O", 0.7282, 0.0202, 0.8583], ["O", 0.8759, 0.9158, 0.6667], ["O", 0.3231, 0.2405, 0.8362], ["O", 0.3961, 0.3023, 0.7723], ["O", 0.1403, 0.6382, 0.6203], ["P", 0.5593, 0.1278, 0.6939], ["O", 0.0939, 0.3056, 0.5386], ["P", 0.4073, 0.3971, 0.9458], ["La", 0.6438, 0.7607, 0.7961], ["O", 0.198, 0.2557, 0.4645], ["O", 0.0475, 0.3791, 0.8708], ["O", 0.8111, 0.8885, 0.5522], ["La", 0.6023, 0.1311, 0.9054], ["O", 0.6629, 0.9724, 0.7871], ["O", 0.7457, 0.5836, 0.5715], ["La", 0.2911, 0.2291, 0.6366], ["O", 0.7814, 0.2842, 0.4704], ["O", 0.7845, 0.3709, 0.8259], ["P", 0.9406, 0.8293, 0.839], ["P", 0.0093, 0.2858, 0.5731], ["O", 0.5521, 0.7421, 0.9513], ["O", 0.6294, 0.9715, 0.5265], ["O", 0.6269, 0.0107, 0.6901], ["P", 0.1105, 0.6128, 0.9378], ["La", 0.115, 0.56, 0.8381], ["O", 0.9829, 0.9567, 0.8219], ["O", 0.7987, 0.136, 0.7965], ["O", 0.3329, 0.8525, 0.6418], ["O", 0.7206, 0.9744, 0.9438], ["O", 0.8908, 0.8476, 0.4272], ["La", 0.2106, 0.4318, 0.5034], ["La", 0.9068, 0.5443, 0.6325], ["O", 0.4471, 0.128, 0.6698], ["P", 0.8541, 0.7886, 0.6832], ["O", 0.2031, 0.622, 0.9052], ["O", 0.2524, 0.0262, 0.9518], ["La", 0.751, 0.4832, 0.5005], ["O", 0.9642, 0.7109, 0.6808], ["O", 0.4737, 0.0105, 0.9474], ["P", 0.7733, 0.2733, 0.6833], ["La", 0.7827, 0.1174, 0.5148], ["O", 0.5387, 0.5484, 0.5495], ["La", 0.1813, 0.7407, 0.691], ["O", 0.0892, 0.3609, 0.738], ["O", 0.8143, 0.5624, 0.8622], ["O", 0.1404, 0.7944, 0.4742], ["O", 0.635, 0.9068, 0.5995], ["O", 0.8131, 0.8131, 0.7265], ["O", 0.6421, 0.1125, 0.448], ["La", 0.7419, 0.7239, 0.914], ["P", 0.3613, 0.3537, 0.8134], ["O", 0.4318, 0.6456, 0.7715], ["P", 0.3617, 0.9943, 0.9225], ["O", 0.7462, 0.5378, 0.9497], ["O", 0.9016, 0.8618, 0.9709], ["O", 0.1476, 0.5091, 0.9666], ["O", 0.7884, 0.3835, 0.6596], ["La", 0.5527, 0.815, 0.6586], ["O", 0.6179, 0.3474, 0.5377], ["O", 0.1166, 0.8868, 0.6322], ["O", 0.7836, 0.2874, 0.7292], ["O", 0.2324, 0.8021, 0.5766], ["O", 0.7598, 0.7266, 0.6581], ["O", 0.0904, 0.0304, 0.8822], ["P", 0.2388, 0.898, 0.6127], ["La", 0.6009, 0.3555, 0.7732], ["P", 0.1244, 0.0588, 0.7194], ["O", 0.899, 0.8483, 0.8823], ["O", 0.3538, 0.8449, 0.9952], ["O", 0.0818, 0.2425, 0.6096], ["O", 0.6383, 0.2324, 0.6755], ["O", 0.2376, 0.0873, 0.7419], ["O", 0.5974, 0.5178, 0.4583], ["O", 0.1754, 0.5517, 0.7157], ["La", 0.9062, 0.0359, 0.9189], ["O", 0.6263, 0.7524, 0.5459], ["La", 0.9553, 0.8012, 0.5046], ["O", 0.9889, 0.5874, 0.9222], ["P", 0.6218, 0.6344, 0.5733], ["O", 0.3634, 0.0886, 0.8902], ["O", 0.3081, 0.6937, 0.8292], ["La", 0.9612, 0.287, 0.7817], ["P", 0.1327, 0.4316, 0.7015], ["P", 0.5019, 0.4008, 0.5528], ["O", 0.2324, 0.3639, 0.6797], ["O", 0.5452, 0.1573, 0.7381], ["P", 0.4858, 0.6279, 0.7269], ["O", 0.8397, 0.7961, 0.8124], ["O", 0.79, 0.2049, 0.9108], ["O", 0.641, 0.1474, 0.9862], ["O", 0.072, 0.1579, 0.8244], ["La", 0.9901, 0.0554, 0.6299], ["O", 0.0981, 0.9282, 0.7155], ["O", 0.146, 0.5839, 0.4358], ["O", 0.257, 0.0223, 0.5979], ["O", 0.5679, 0.6614, 0.6127], ["La", 0.8206, 0.0172, 0.7319], ["O", 0.4309, 0.853, 0.7958]]}, "definitions": "The barrier for holes is the channel's valence edge less the insulator's, and that for electrons is the insulator's conduction edge less the channel's. By our own rule, the glass's valence edge passes over one filled level for every 20 anions, which in oxides usually puts it 0.2 to 0.7 eV under the highest, and with nitrogen can put it further. Its conduction edge passes over up to as many empty levels that are spread over fewer than ten atoms.", "run_times": ["r²SCAN and HSE06 on the channel's crystal in our DFT code (8 atoms): 44 s on 16 vCPUs (Intel Xeon).", "melt, quench and vibrations of the glass with PET-MAD, 6 runs (102 atoms): 2,076 to 2,611 s each on 4 vCPUs (AMD EPYC).", "r²SCAN relaxation of the glass in our DFT code, 6 runs (102 atoms): 250 to 768 s each on 16 vCPUs (AMD EPYC, Intel Xeon).", "levels of the glass in our DFT code, once with HSE06 and twice with dielectric-dependent PBE0, 6 runs (102 atoms): 249 to 305 s each on 16 vCPUs (AMD EPYC).", "melt and quench of the insulator on the channel with PET-MAD, 10 runs (230 atoms): 786 to 1,246 s each on 16 vCPUs (AMD EPYC, Intel Xeon).", "r²SCAN relaxation of the stack in our DFT code, 10 runs (230 atoms): 304 to 560 s each on 16 vCPUs (AMD EPYC, Intel Xeon)."]}